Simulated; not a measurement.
{"formula": "Cu6Ga6Sn", "space_group": "Immm", "property": "electric field gradients and quadrupole couplings", "method": {"name": "r²SCAN", "program": "dft", "known_error": "In our tests on 74 crystals, 83 quadrupole couplings of various elements lay typically 10% from the measured ones, and within 25% four times in five, though small ones can be far off."}, "notes": ["The gradients are for atoms at rest. Vzz is the tensor's principal value of largest size. A coupling is the size of eQVzz/h, for the isotope's tabulated quadrupole moment Q (Stone, IAEA, INDC(NDS)-0833, 2021). A site's number counts its element's sites in the structure's order.", "Spin–orbit coupling is left out, which can move the gradients at and beside Sn. In our tests it moved some heavy elements' by next to nothing, and Bi's in Bi₂Se₃ by over half.", "The remaining notes are on the crystal's structure and ground state.", "r²SCAN puts grey tin, the reference for Sn, about 0.1 eV per atom too far below white tin, the metal (against the real difference in Mehl et al., arXiv:2010.07168). So a metal's formation energy can be about 0.1 eV too high for each Sn atom, as our fit to measured intermetallics also finds, with a wide scatter. That changes its energy above the hull only where elemental Sn is a competing phase."], "caution": "Some of these results are doubtful; see the notes after them.", "structure": {"cell": {"a": 5.057, "b": 8.561, "c": 8.784}, "sites": [["Cu", "4g", 0, 0.2448, 0], ["Cu", "8k", 0.25, 0.25, 0.25], ["Ga", "4h", 0, 0.1508, 0.5], ["Ga", "4i", 0, 0, 0.1869], ["Ga", "4j", 0.5, 0, 0.3454], ["Sn", "2b", 0, 0.5, 0.5]], "relaxed_in": "r²SCAN", "starting_structure": "a calculated one from the Alexandria database"}, "values": {"sites": {"Cu1": {"Vzz_1e21_V_per_m2": -2.78, "asymmetry": 0.6, "Vzz_axis": "along c", "isotope": "63Cu", "quadrupole_coupling_size_MHz": 14.8, "highest_NQR_line_MHz": 7.84}, "Cu2": {"Vzz_1e21_V_per_m2": -2.92, "asymmetry": 0.67, "Vzz_axis": "at 29° to its shortest bond (to Cu)", "isotope": "63Cu", "quadrupole_coupling_size_MHz": 15.5, "highest_NQR_line_MHz": 8.34}, "Ga1": {"Vzz_1e21_V_per_m2": -4.47, "asymmetry": 0.08, "isotope": "69Ga", "quadrupole_coupling_size_MHz": 18.5, "highest_NQR_line_MHz": 9.26}, "Ga2": {"Vzz_1e21_V_per_m2": -7.92, "asymmetry": 0.62, "isotope": "69Ga", "quadrupole_coupling_size_MHz": 32.8, "highest_NQR_line_MHz": 17.4}, "Ga3": {"Vzz_1e21_V_per_m2": -5.92, "asymmetry": 0.7, "isotope": "69Ga", "quadrupole_coupling_size_MHz": 24.5, "highest_NQR_line_MHz": 13.2}, "Sn": {"Vzz_1e21_V_per_m2": -2.22, "asymmetry": 0.66}}}, "ground_state": {"method": "r²SCAN", "program": "dft", "energy_above_hull_meV_per_atom": 98, "magnetic_order": "none"}, "notes_on_the_results": {"notes": ["At Cu2, a coarser mesh of k-points changes the gradient by 7%.", "By Löwdin's projections, Cu1's d orbitals hold 9.72 electrons, and dxy + dx²−y² − (dxz + dyz)/2 − dz² is −0.01, with z along the axis of Vzz; Cu2's d orbitals hold 9.72 electrons, and dxy + dx²−y² − (dxz + dyz)/2 − dz² is −0.01, with z along the axis of Vzz. These counts move charge from anions to cations, so they compare only between sites with like neighbours, and to about 0.03 electron. A positive imbalance makes Vzz more positive, but uneven p orbitals, which aren't counted, often outweigh it.", "At Ga1, Ga2, Ga3 and Sn, a coarser mesh of k-points may change the gradient by up to a quarter, or by 0.04 × 10²¹ V/m² where it is small."]}, "run_times": {"this_property": ["r²SCAN single point with electric field gradients, 2 runs (13 atoms): 15 s (500 k-points) and 41 s (1,215 k-points) on 16 vCPUs (Intel Xeon).", "r²SCAN single point (13 atoms, 500 k-points): 22 s on 16 vCPUs (Intel Xeon).", "Together these used 21 vCPU-minutes."]}}